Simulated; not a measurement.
{"property": "capture of carriers at a defect's level", "host": "β-Si₃N₄", "formula": "Si3N4", "space_group": "P6_3/m", "defect": "Ag on a site of Si", "symbol": "Ag_Si", "level": "(+1/0)", "series": ["Capture at the levels of Ag_Si in β-Si₃N₄", "Capture at the (+1/0) level of Ag_Si in β-Si₃N₄, alone and with a neighbouring defect", "Capture at the (+1/0) level of defects on a site of Si in β-Si₃N₄", "Capture at the (+1/0) level of Ag on a cation's site, in several hosts"], "method": "Every value is calculated by DFT, and not measured, in our plane-wave PAW DFT code. Each is under its method's name: the screened hybrid HSE06; DD-r²SCAN, which is r²SCAN with a share of 1/ε∞ = 0.248 of unscreened exact exchange; the middle-range hybrid HISS; or plain r²SCAN, whose gap is too narrow. The cell has 168 sites, on r²SCAN's lattice, with one mean-value k-point and smooth cutoffs centred on 480 eV (HSE06 and HISS) and 510 eV (DD-r²SCAN and r²SCAN). Each charge's start came from a search of many sites, shapes and spins in r²SCAN and HSE06. HSE06 relaxed those starts. To find two states that a downhill path joins, one charge's structure is then given the other charge and relaxed. Each method relaxed both states at those spins, and followed each along the line through the minima, with closed shells kept unpolarised. Lower electronic states were searched for at both minima's structures, and not at the other points. The points take a looser SCF tolerance than the default, which moved a test's energy by under 0.2 meV. Where the carrier leaves its orbital on the defect, the difference of the two curves is extended as a straight line. Levels have Kumagai and Oba's correction (Phys. Rev. B 89, 195205), and count from that method's own band edges. The ions beyond the cell are added, as a second vibration that a point charge displaces, to the relaxation energies, Huang–Rhys factors, light, barriers and cross-sections. Cross-sections follow Alkauskas, Yan and Van de Walle (Phys. Rev. B 90, 075202), on each method's anharmonic curves. All take HSE06's electron–phonon coupling with the bands within 26 meV of the edge, uncorrected for the cell's charge, and a point charge's Sommerfeld factor at HSE06's harmonic mean mass. That analysis is by our own code. There is no spin–orbit coupling, dispersion term, vibrational entropy or narrowing of the gap by vibrations.", "lab_check": {"result": "This kind missed most of the marks that were set before it was compared with measurements. Only its levels passed. The figures are HSE06's, mostly for Si, Ge and GaN, and no gate oxide or silicon nitride was checked.", "levels": "Passed in HSE06 and DD-r²SCAN, and missed in the other two. 55 of 57 were found, and missed by 0.13 eV on average (10% of the gap), and by up to 0.67. DD-r²SCAN's missed by 0.13, HISS's by 0.18 and r²SCAN's by 0.28. Differences within a host missed by 0.14 eV, which is 90% of their mean size, though those over 0.2 eV had the right sign in 93% of pairs. The only three in oxides (Ga₂O₃ and ZnO) were all about 0.4 eV too shallow (34 to 71% of their depth). HSE06's gaps of GaN and AlN are 8% too narrow, and the other hybrids' 5 to 16% too wide. Oxides' gaps may be further off.", "relaxation_energies": "Missed. 20 were too large by 0.17 eV on average (53% of the measured mean), as an offset and not a factor, and the other hybrids' were larger still. In GaN about 0.07 eV of that comes from how the measured ones are defined. Changes within a host were good to 28%, and those over 0.1 eV had the right sign in 96% of pairs. Ten phonon energies were 37% too low, largely as they leave out the ions beyond the cell.", "light": "Missed. All 16 energies were too low, by 0.45 eV on average (17%; DD-r²SCAN's missed by 12% and HISS's by 11%) and by up to 1.3 in ZnO, though changes over 0.2 eV within a host all had the right sign. Ten widths in GaN were within 11% on average, but their order was unreliable.", "cross_sections": "Missed badly. 30 of 44 got a value. The 16 that release under three times their relaxation energy were off by a median factor of 10, and by up to 10⁵. The other 14 were off by a median factor of about 6,000, and by up to 10¹⁰ or more, nearly all too low, as were all 7 at attractive centres.", "barriers": "Missed. The cross-sections' own had a value for only 11, which missed by 0.02 eV on average, or as much as their size. Of the 16 classical barriers on the curves, 8 were under 0.1 eV, and the rest were 0.12 to 2.3 eV. So a high barrier or a small cross-section here doesn't show that the real capture is slow."}, "known_error": "A random sample, of 69 levels of 25 defects, was repeated in HSE06 in a cell about twice as large, at one k-point. In gaps over 2 eV the levels moved by 0.3% of the gap on average, the relaxation energies by 1.5% of their mean and the barriers by 5% of theirs. In narrower gaps those were 1.3%, 7% and 27%, the last mostly in a few cases. Cross-sections typically moved under twofold, but at worst by over 10⁵ (in Ge). By the later, fuller set of those repeats, about one in nine distances between the minima, and one in seven Huang–Rhys factors, moved by 10% or more. Searching 26 crossings in all coordinates changed their barriers by about 20% of their mean, and lowered 5 by over 0.1 eV. In a small cell, VASP's HSE06 repeated 172 sums of the two relaxation energies to 0.3% of their mean in the wider gaps, and to 0.5% in the narrower. In one more it ended in another electronic state, and was 55% higher. A barrier that rests on an extended curve is rough. Searching 47 defects again, with three times the random moves, found a state that was over 0.1 eV lower at 5 of their 154 stable charges (3%), all in oxides.", "definitions": "Q is the mass-weighted distance along the straight line from the higher charge's minimum (x = 0) to the lower's (x = 1). A charge's relaxation energy is its energy at the other's structure above its own minimum. Its phonon energy is from the cell's curvature along Q about that minimum, and its Huang–Rhys factor counts the phonons in its relaxation. A barrier on the curves is the least classical energy at which the two states meet, with the carrier at its band's edge. Tunnelling or a crossing off the line can make a real activation energy far lower, and a repulsive centre's field adds to it. Marcus's is (released − λ)²/4λ, for the mean relaxation energy λ, where the two are within twofold. A capture is inverted if it releases more than the final charge's relaxation energy. Light's energies are vertical ones, between the level and that band's edge. They're given where they lie in the gap and both charges keep the carrier on the defect, and don't show that it glows. A width is at half height, for a Gaussian. It takes one vibration along the line for all those in the cell, and so is narrower than they would give wherever soft and stiff ones both take part. A cross-section is for direct capture by many phonons alone, into one final structure, and is the coefficient over √(3kT/m), with the density-of-states mass. It leaves out capture through excited or hydrogen-like states, other vibrations, Auger capture and light, so a real one can be far larger. The carrier is taken to be in its band, though many oxides trap holes by themselves. A host's atom between the sites, with an empty site beside it, has sometimes just swung aside by about 1 Å, with its bonds whole. A small v is a vacancy.", "notes_with_values_in_HSE06_unless_they_name_another_method": ["Some of these results are doubtful; see the notes after them."], "band_gap_eV": {"HSE06": 5.77, "DD-r²SCAN": 6.95, "HISS": 6.62, "r²SCAN": 4.99}, "level_above_valence_band_eV": {"HSE06": 0.19, "DD-r²SCAN": 0.81, "HISS": 0.68, "r²SCAN": -0.2}, "distance_between_the_minima_u½Å": {"HSE06": 1.58, "DD-r²SCAN": 1.42, "HISS": 1.48, "r²SCAN": 0.93}, "longest_move_of_an_atom_Å": {"HSE06": 0.12, "DD-r²SCAN": 0.1, "HISS": 0.1, "r²SCAN": 0.07}, "part_of_each_relaxation_energy_from_ions_beyond_the_cell_eV": 0.21, "states": [{"charge": 1, "net_spin_μB": 4, "structure_in_HSE06": "One Ag lies on a 4-fold site of Si, with 4 N at 2.02 to 2.05 Å.", "relaxation_is_a_rough_one_from_an_extended_curve_in": "r²SCAN", "relaxation_energy_eV": {"HSE06": 0.47, "DD-r²SCAN": 0.59, "HISS": 0.67, "r²SCAN": 0.28}, "phonon_energy_meV": {"HSE06": 30, "DD-r²SCAN": 40, "HISS": 43, "r²SCAN": 24}, "Huang_Rhys_factor": {"HSE06": 10.0, "DD-r²SCAN": 11.0, "HISS": 12.0, "r²SCAN": 4.8}}, {"charge": 0, "net_spin_μB": 3, "structure_in_HSE06": "One Ag lies on a 4-fold site of Si, with 4 N at 1.97 to 2.05 Å.", "relaxation_energy_eV": {"HSE06": 0.52, "DD-r²SCAN": 0.64, "HISS": 0.72, "r²SCAN": 0.31}, "phonon_energy_meV": {"HSE06": 33, "DD-r²SCAN": 44, "HISS": 47, "r²SCAN": 32}, "Huang_Rhys_factor": {"HSE06": 11.0, "DD-r²SCAN": 12.0, "HISS": 13.0, "r²SCAN": 4.9}}], "electron_capture": {"reaction": "Ag_Si(+1) + e⁻ → Ag_Si(0)", "centre": "attractive", "energy_released_eV": {"HSE06": 5.58, "DD-r²SCAN": 6.14, "HISS": 5.94, "r²SCAN": 5.19}, "barrier_rests_on_an_extended_curve_in": "HSE06, DD-r²SCAN, HISS and r²SCAN", "barrier_on_the_curves_eV": {"HSE06": "over 2.5", "DD-r²SCAN": "over 2.5", "HISS": "over 2.5", "r²SCAN": "over 2.5"}, "Marcus's_barrier_eV": {"HSE06": "over 2.5", "DD-r²SCAN": "over 2.5", "HISS": "over 2.5", "r²SCAN": "over 2.5"}, "emitted_light_eV": {"HSE06": 5.06, "DD-r²SCAN": 5.5, "HISS": 5.22, "r²SCAN": 4.88}, "its_width_at_0_K_eV": {"HSE06": 0.46, "DD-r²SCAN": 0.5, "HISS": 0.49, "r²SCAN": 0.42}, "absorbed_light_that_frees_the_carrier_eV": {"DD-r²SCAN": 6.73, "HISS": 6.61}, "doubts_on_the_cross_section": "In HSE06 the capture releases over three times its relaxation energy, where one vibration gives far too little, and other routes usually take over. The coupling along the line is very weak, as it is where symmetry forbids it, so other vibrations, or a band just past the edge, may carry the capture. An attractive centre often captures much faster through its hydrogen-like states.", "direct_multiphonon_cross_section_at_300_K_cm²": {"HSE06": "under 1e-24", "DD-r²SCAN": "under 1e-24", "HISS": "under 1e-24", "r²SCAN": "under 1e-24"}, "in_HSE06": {"coupling_eV_per_u½Å": 0.0008, "coupling_taken_at": "Ag_Si(0)", "Sommerfeld_factor_at_300_K": 14.0}}, "hole_capture": {"reaction": "Ag_Si(0) + h⁺ → Ag_Si(+1)", "centre": "neutral", "energy_released_eV": {"HSE06": 0.19, "DD-r²SCAN": 0.81, "HISS": 0.68, "r²SCAN": -0.2}, "barrier_rests_on_an_extended_curve_in": "DD-r²SCAN and r²SCAN", "barrier_on_the_curves_eV": {"HSE06": 0.05, "DD-r²SCAN": 0.02, "HISS": 0.0}, "Marcus's_barrier_eV": {"HSE06": 0.05, "DD-r²SCAN": 0.02, "HISS": 0.0, "r²SCAN": 0.21}, "emitted_light_eV": {"DD-r²SCAN": 0.22}, "absorbed_light_that_frees_the_carrier_eV": {"HSE06": 0.71, "DD-r²SCAN": 1.45, "HISS": 1.41, "r²SCAN": 0.11}, "direct_multiphonon_cross_section_at_300_K_cm²": {"HSE06": 1e-15, "DD-r²SCAN": 1.9e-15, "HISS": 3.1e-15}, "its_range_among_the_hybrids_in_decades": 0.5, "in_HSE06": {"coupling_eV_per_u½Å": 0.023, "coupling_taken_at": "Ag_Si(+1)", "Sommerfeld_factor_at_300_K": 1.0, "coefficient_at_300_K_cm³_per_s": 1.2e-08, "cross_section_cm²": {"150 K": 1.5e-15, "450 K": 8.5e-16}, "its_activation_energy_near_300_K_eV": -0.01}}, "agreement_between_methods": {"the_level_lies": {"in the gap's lower half": "HSE06, DD-r²SCAN and HISS", "outside the gap": "r²SCAN"}, "the_lower_barrier_on_the_curves_is": {"the hole's": "HSE06, DD-r²SCAN, HISS and r²SCAN"}, "the_electron's_capture_is": {"inverted": "HSE06, DD-r²SCAN, HISS and r²SCAN"}, "the_hole's_capture_is": {"not inverted": "HSE06 and r²SCAN", "inverted": "DD-r²SCAN and HISS"}, "range_of_λ_among_the_hybrids_as_percent_of_its_mean": 34}, "atoms_in_HSE06": {"orbital_that_takes_the_carrier": "By Löwdin's projections at x = 0.5 and one k-point, which can make like atoms differ, it has 25% on N1 (mostly p), 25% on N2 (mostly p), 8% on Ag1 (mostly d), 7% on N3 (mostly p) and 5% on N6 (mostly p), and 5% on the half of the atoms that is furthest from the defect.", "bonds_and_near_distances_that_change_most_Å_from_+1_to_0": ["N3–Ag1 2.035 → 1.970", "Si1–N1 1.695 → 1.665", "Si2–N2 1.695 → 1.665", "N1–Si4 1.705 → 1.677", "Si3–N2 1.705 → 1.677", "Si5–N3 1.763 → 1.736"], "columns": "atom | place at x = 0, in Å from the defect's middle | move to x = 1, in Å | moments at x = 0 and 1, in μB | Bader charges likewise", "nearest_atoms": ["Ag1 | 0.00 0.00 0.00 | -0.05 0.11 0.00 | 0.68 0.76 | 0.88 0.94", "N1 | -0.84 -0.60 1.74 | 0.01 0.03 -0.01 | 0.49 0.25 | -1.80 -2.02", "N2 | -0.84 -0.60 -1.74 | 0.01 0.03 0.01 | 0.49 0.26 | -1.80 -2.01", "N3 | 0.31 2.01 -0.01 | 0.01 0.03 0.00 | 0.81 0.67 | -1.53 -1.64", "N4 | 1.96 -0.59 0.00 | -0.09 -0.01 0.00 | 0.47 0.41 | -1.82 -1.88", "Si1 | 0.09 0.04 3.00 | -0.01 -0.01 -0.02 | 0.04 0.02 | 3.20 3.20", "Si2 | 0.09 0.04 -3.00 | 0.00 -0.01 0.02 | 0.04 0.02 | 3.20 3.20", "Si3 | -2.26 -1.52 -1.49 | 0.06 0.01 -0.01 | 0.03 0.02 | 3.19 3.19", "Si4 | -2.26 -1.52 1.49 | 0.06 0.01 0.01 | 0.03 0.02 | 3.19 3.19", "Si5 | 1.99 2.55 0.00 | 0.00 -0.01 0.00 | 0.05 0.04 | 3.19 3.19", "N5 | 0.28 1.77 2.82 | 0.01 0.00 0.06 | 0.07 0.01 | -2.33 -2.38", "N6 | 0.28 1.77 -2.83 | 0.01 0.00 -0.06 | 0.08 0.01 | -2.33 -2.38"]}, "curves_in_HSE06": {"columns": "x | Q in u½Å | the cell's energy in eV above its own minimum, of Ag_Si(+1) | of Ag_Si(0). Brackets mark a point that the curve leaves out, as one charge's electrons are changing their state there or before it, and a dash one that wasn't obtained.", "points": ["-3.07 | -4.84 | 2.594 | –", "-2.24 | -3.54 | 1.397 | –", "-1.47 | -2.32 | 0.600 | (1.811)", "-0.72 | -1.13 | 0.142 | 0.908", "0.00 | 0.00 | 0.000 | 0.313", "0.25 | 0.39 | 0.017 | 0.177", "0.50 | 0.79 | 0.068 | 0.079", "0.75 | 1.18 | 0.151 | 0.020", "1.00 | 1.58 | 0.263 | 0.000", "1.67 | 2.63 | (0.533) | 0.142", "2.36 | 3.73 | – | 0.604", "3.07 | 4.84 | – | 1.404", "3.81 | 6.00 | – | 2.602"]}, "host_crystal": {"primitive_cell_Å": ["0.0000 0.0000 -2.9061", "3.8027 -6.5865 0.0000", "-7.6055 0.0000 0.0000"], "supercell_matrix": [[0, 2, 1], [0, 1, -1], [-4, -1, 0]], "nearest_image_Å": 13.2, "means_over_directions_in_r²SCAN": {"optical_permittivity": 4.02, "static_permittivity": 7.75, "mean_longitudinal_optical_phonon_meV": 130}, "masses_of_one_band_and_valley_in_HSE06": {"electron": {"density_of_states": 0.71, "harmonic_mean": 0.47}, "hole": {"density_of_states": 1.0, "harmonic_mean": 0.96}}}, "notes_on_the_results": {"notes_with_values_in_HSE06_unless_they_name_another_method": ["In the search for starts Ag_Si(+1) had another spin within 0.1 eV, so its spin is undecided.", "In HISS a second electron changes its orbital between the two states, so a real capture probably passes through an excited state.", "In r²SCAN the level lies outside the gap, so one of the two charges would give up its carrier to a band."]}, "run_times": ["HSE06 relaxation and search for lower electronic states in our DFT code, 2 runs (168 atoms): 29 to 39 s each on one H200.", "HSE06 relaxation and search for lower electronic states in our DFT code (168 atoms): 49 s on one H100.", "HSE06 in our DFT code: both charges' relaxations, the points of both curves, and the searches for lower electronic states (168 atoms): 219 s on one H100.", "HSE06 relaxation of the perfect supercell, and band edges in the primitive cell, in our DFT code (168 atoms): 27 s on one H200.", "HSE06 electron–phonon couplings with the band edges in our DFT code (168 atoms): 113 s on one H200.", "DD-r²SCAN in our DFT code: both charges' relaxations, the points of both curves, and the searches for lower electronic states (168 atoms): 335 s on one H200.", "DD-r²SCAN relaxation of the perfect supercell, and band edges in the primitive cell, in our DFT code (168 atoms): 17 s on one H200.", "HISS in our DFT code: both charges' relaxations, the points of both curves, and the searches for lower electronic states (168 atoms): 307 s on one H200.", "HISS relaxation of the perfect supercell, and band edges in the primitive cell, in our DFT code (168 atoms): 37 s on one H200.", "r²SCAN in our DFT code: both charges' relaxations, the points of both curves, and the searches for lower electronic states (168 atoms): 365 s on 32 vCPUs (AMD EPYC).", "r²SCAN relaxation of the perfect supercell, and band edges in the primitive cell, in our DFT code (168 atoms): 12 s on 32 vCPUs (AMD EPYC)."]}